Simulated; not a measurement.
{"formula": "C9H7Cl2NO", "space_group": "P-1", "property": "Bader charges", "method": {"name": "r²SCAN+rVV10, with Bader's analysis of the density", "program": "our DFT code", "known_error": "In our tests on over 100 crystals, our DFT code's and VASP's mean charges of an element differed by 0.01 e in the median, and by about 0.3 e at most, in perchlorates, where our DFT code's match a calculation with all the electrons."}, "notes": ["Sites are numbered by element in the order of the structure's list, and are given only where an element's atoms differ by 0.05 e or more.", "A Bader charge is not an oxidation state: in a salt it's usually smaller, and in an alloy it also counts how the atoms share the space.", "Our own script averages the atoms' charges, and gives any maximum of the density on a bond between two like atoms of a non-metal or metalloid to those atoms."], "caution": "The crystal's structure or ground state is in some doubt; see the notes after the results.", "values": {"mean_charges_e": {"C": 0.2, "H": 0.25, "O": -1.21, "N": -1.37, "Cl": -0.49}, "charges_of_unlike_sites_e": {"C1": 0.46, "C2": 0.06, "C3": 0.02, "C4": 0.04, "C5": 0.52, "C6": 0.64, "C7": 0.0, "C8": -0.01, "C9": 0.05, "H1": 0.12, "H2": 0.14, "H3": 0.53, "H4": 0.11, "H5": 0.11, "H6": 0.14, "H7": 0.62, "Cl1": -0.24, "Cl2": -0.75}, "mean_basin_volumes_Å3": {"C": 9.6, "H": 4.8, "O": 15.1, "N": 12.7, "Cl": 31.8}}, "structure": {"cell": {"a": 7.33, "b": 7.636, "c": 8.085, "alpha": 72.21, "beta": 80.09, "gamma": 83.79}, "sites": [["C", "2i", 0.0608, 0.235, 0.4958], ["C", "2i", 0.0892, 0.5232, 0.7178], ["C", "2i", 0.0797, 0.5105, 0.1786], ["C", "2i", 0.1051, 0.6643, 0.5557], ["C", "2i", 0.1074, 0.9443, 0.2418], ["C", "2i", 0.235, 0.2685, 0.3878], ["C", "2i", 0.2412, 0.4066, 0.2301], ["C", "2i", 0.2726, 0.7145, 0.4437], ["C", "2i", 0.2747, 0.8541, 0.2884], ["H", "2i", 0.0926, 0.6198, 0.0554], ["H", "2i", 0.0972, 0.0532, 0.1205], ["H", "2i", 0.1723, 0.0271, 0.6953], ["H", "2i", 0.3725, 0.4356, 0.145], ["H", "2i", 0.4012, 0.6431, 0.4822], ["H", "2i", 0.4024, 0.8966, 0.2022], ["H", "2i", 0.4841, 0.1626, 0.3486], ["O", "2i", 0.38, 0.1614, 0.4475], ["N", "2i", 0.0509, 0.0999, 0.652], ["Cl", "2i", 0.2841, 0.3893, 0.7858], ["Cl", "2i", 0.3333, 0.8462, 0.8587]], "relaxed_in": "r²SCAN+rVV10", "starting_structure": "a measured one from the Crystallography Open Database"}, "ground_state": {"method": "r²SCAN+rVV10", "program": "our DFT code", "energy_above_hull_meV_per_atom": 233, "magnetic_order": "none"}, "notes_on_the_results": {"notes": ["The remaining notes are on the crystal's structure and ground state.", "In our tests on crystals of molecules, so narrow a gap in r²SCAN+rVV10 was typically 25 to 40% narrower than HSE06's, which may itself be too narrow."]}, "run_times": {"this_property": ["Our DFT code, r²SCAN+rVV10 single point with Bader charges (40 atoms, 100 k-points): 20 s on 16 vCPUs (AMD EPYC)."]}}